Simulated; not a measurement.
{"formula": "Sr2Ni3AuSb4", "space_group": "P-4m2", "property": "plasma frequency and Fermi velocity", "method": {"name": "r²SCAN", "program": "The DFT code and BoltzTraP2 26.3.1", "known_error": "In our tests on 28 metals, its plasma frequencies missed the measured ones by 13% in the median and were mostly too high, most of all in the magnets Fe and FeSn, at 1.7 and 2.6 times the measured."}, "notes": ["BoltzTraP2 interpolated the bands from 1560 irreducible k-points. The sums over the Fermi surface are at 300 K, without spin–orbit coupling. The plasma frequency is Drude's, unscreened. All electrons are taken to have one mean free path λ, which isn't calculated. Correlations that make electrons heavier are left out."], "values": {"plasma_frequency_eV": 3.9, "rms_fermi_velocity_1e5_m_per_s": 5.49, "resistivity_times_mean_free_path_1e-16_ohm_m2": 18.8, "lowest_plasma_frequency_eV": 3.32, "highest_plasma_frequency_eV": 4.15, "resistivity_times_mean_free_path_along_best_axis_1e-16_ohm_m2": 16.5, "resistivity_times_mean_free_path_along_worst_axis_1e-16_ohm_m2": 26.4}, "structure": {"cell": {"a": 4.571, "c": 10.407}, "sites": [["Sr", "2g", 0, 0.5, 0.2473], ["Ni", "1a", 0, 0, 0], ["Ni", "2g", 0, 0.5, 0.615], ["Au", "1b", 0.5, 0.5, 0], ["Sb", "1c", 0.5, 0.5, 0.5], ["Sb", "1d", 0, 0, 0.5], ["Sb", "2g", 0, 0.5, 0.8583]], "relaxed_in": "r²SCAN", "starting_structure": "a calculated one from the Alexandria database"}, "ground_state": {"method": "r²SCAN", "program": "dft", "energy_above_hull_meV_per_atom": 72, "magnetic_order": "none"}, "notes_on_the_results": {"notes": ["The plasma frequency is 4.15 eV in the ab plane and 3.32 along c, with a root mean square of 3.90. On their own k-mesh, these sums have 0.42 states per eV and atom at the Fermi level.", "The resistivity times λ is 16.5 × 10⁻¹⁶ Ω m² in the ab plane and 26.4 along c, with a harmonic mean of 18.8."]}, "run_times": {"this_property": ["r²SCAN single point with band energies (10 atoms, 196 k-points, bands at 50 k-points): 38 s on 4 vCPUs (Intel Xeon).", "r²SCAN single point with band energies, 9 runs (10 atoms, 196 k-points): from 16 s (bands at 105 k-points) to 1.7 min (bands at 320 k-points) on 16 vCPUs, summing to 6.8 min.", "BoltzTraP2, band interpolation and Boltzmann transport, 5 runs (10 atoms): from 3 s (6 bands, 50 irreducible k-points) to 18 s (6 bands, 1,560 irreducible k-points) on 4 vCPUs (Intel Xeon), summing to 35 s.", "Together these used 1.9 vCPU-hours."]}}